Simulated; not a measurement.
{"material": "amorphous SiO₂/largely crystalline HfO₂ with an oxide layer of 75% Pb and 25% V", "family": "dipole layers between amorphous silica and largely crystalline hafnia", "design": {"dopant": "Pb", "codopant": "V", "share": 25}, "added_cations_1e14_per_cm2": {"Pb": 5.44, "V": 1.81}, "method": "Learned potentials made this structure. NEP89 quenched the two films, and PET-MAD relaxed them, and then, with every mass set to 25 u, melted the middle of the stack at 5000 K, held it at 3200 K for 4.5 ps, cooled it to 1400 K in 9 ps and then to 100 K, and relaxed it. r²SCAN in our DFT code at 500 eV (PAW, Γ point, dipole correction) then relaxed it for up to 12 steps, towards 0.12 eV/Å. Atoms tagged 0 stayed where the potentials put them, and those tagged 2 moved as one body. The undoped stacks' and crystalline oxides' values were calculated beforehand in our DFT code, with the same PAW files. A threshold shift is the vacuum step of a blank, which is the same stack with a layer of HfO₂, less this stack's.", "check_against_measurements": {"summary": "This method missed its check against measured shifts twice. At first, against the stack with no layer, only three of La, Al, Y, Mg and Sc had the right sign, where four were asked. The blank was brought in after that, and Ti, Ta, Sr and three lanthanides were tried, the last with Y standing in for them in the melt. Differences between layers were then 0.32 V off (root mean square), where 0.25 was allowed and predicting no change gives 0.44. Against the blank, ten of the 11 shifts were too negative, and two of the three measured as positive weren't reproduced. The most negative shift was about twice the largest reported for it, and for the four new elements with negative measured shifts, differences were no better than predicting none. So the check supports a large change's direction, and not its size. Most measured doses are unknown, and two values are inferred from abstracts. The other elements, and the gap, thickness and energy, are unchecked.", "properties": {"threshold shift": {"bar": "missed, with differences between layers 0.32 V off, where 0.25 was allowed and predicting no change gives 0.44, and two of three measured positive shifts not reproduced", "least_change_taken_as_resolved": "0.75 V"}}}, "limits": "There is no silicon channel, gate metal or fixed charge, and the layer was put at the interface by hand. The potentials have no explicit long-range electrostatics. PET-MAD's energies favour large dipoles more than r²SCAN's do, so it probably exaggerates differences between layers. The slab's free faces can set its gap. The melt's height is fixed by an assumed volume for each oxide, which the added thickness mostly repeats.", "zero_of_the_shifts": "The blank only adds HfO₂ to HfO₂, which should shift nothing, yet its vacuum step lies 0.26 ± 0.05 V from that of the stack with no layer, for an unknown cause. So the zero of these shifts is unsure by about that much, and those from the blank were mostly more negative than the measured ones.", "cells": 127, "threshold_shift_V": {"mean": -0.784, "standard_error": 0.07}, "added_thickness_angstrom": {"mean": 3.214, "standard_error": 0.029}, "slab_gap_r2SCAN_plus_HSE06_opening_eV": {"mean": 3.556, "standard_error": 0.109}, "energy_per_cation_from_crystalline_oxide_eV": {"mean": -0.501, "standard_error": 0.034}, "single_cells_shifts_V": [-0.23, -2.12, -1.37, -2.44, -0.63, -1.92, -0.65, -0.87, -0.3, -0.48, 0.08, -1.1, -1.86, -0.2, -0.1, -0.91, -2.08, -0.24, -3.01, 0.23, -0.1, -1.93, -0.03, -0.8, -0.88, 0.16, -1.42, -0.77, -0.73, -1.03, -0.7, -1.54, -1.55, -1.08, 0.02, -1.51, -1.58, 0.17, -0.98, -0.88, -0.44, 0.17, -1.73, -1.63, -2.4, 1.26, 0.63, -0.01, -2.0, -0.46, -0.8, -0.4, -0.82, -1.85, -1.04, -1.31, -1.09, -1.02, -0.88, -0.74, -0.98, -1.39, -0.38, -1.21, -0.58, -0.93, -0.8, -0.16, -0.4, -1.26, -1.25, -0.42, 0.08, -0.37, -0.18, -0.89, -1.33, -0.72, -1.93, -0.11, -1.26, 0.11, -1.32, 0.51, -1.31, -0.62, -0.2, -0.81, -1.41, -0.5, -0.27, -3.29, 0.38, -0.46, -0.19, 0.03, -1.23, -0.51, -1.6, -1.5, -1.55, -0.47, -1.29, -1.37, -0.5, -0.17, -0.75, -0.19, 0.73, -1.05, -0.45, -0.54, -0.48, 0.4, -0.28, -0.81, 0.07, -1.24, 0.16, -0.7, -0.6, 0.95, -0.57, -3.05, -0.37, 0.23, -1.09], "report": "Means over 127 cells, each ± its standard error. Learned potentials melted, quenched and relaxed them, and r²SCAN relaxed their middles further.\nLeft out: 1 because an atom of the melt reached an outer face.\nThreshold shift from the blank: −0.78 ± 0.07 V. Single cells scatter by 0.79 V, with quartiles of −1.28, −0.74 and −0.24 V.\nThat is a dipole of −0.29 ± 0.03 D for each added cation, counted positive where the hafnia's side is positive.\nFrom the stack with no layer, the shift would be −0.52 ± 0.08 V. The check against measurements didn't settle which zero is better.\nFormal ionic charges on the same atoms, with no electronic screening, would give −3.72 ± 0.41 V from the blank.\nIn 4 of the cells, HSE06 at fixed atoms moves the shift by −0.09 ± 0.02 V. That isn't included.\nNo measured shift was compared for Pb.\nNo measured shift was compared for V.\nPb: effective coordination number 3.5, with Pb–O bonds of 2.35 Å. Of its oxygens, 33% also bind Si and 60% Hf. Its depths have a standard deviation of 2.2 Å.\nV: effective coordination number 3.9, with V–O bonds of 1.72 Å. Of its oxygens, 15% also bind Si and 57% Hf. Its depths have a standard deviation of 1.6 Å.\nAgainst the stack with no layer, Si–O–Si bridges change by +0.2 ± 0.2 a cell, and oxygens on just one Si by −0.4 ± 0.4. Against the blank, whose HfO₂ itself opens about two bridges, they change by +2.3 ± 0.2 and −4.5 ± 0.4.\nThickness added to the stack with no layer: +3.21 ± 0.03 Å. The melt was held 3.16 Å taller, by an assumed 43.5 Å³ for each added cation with its oxygen, so this thickness mostly repeats an input.\nGap of the whole slab: 3.56 ± 0.11 eV, against 5.09 in the blank. It is r²SCAN's mean of 2.47 eV, plus the 1.09 eV that HSE06 adds in 4 of the cells.\nIn r²SCAN the highest filled state lies 82% on O, 13% on Pb, with 25% in the two unmelted outer layers. In r²SCAN the lowest empty state lies 66% on V, 27% on O, with 1% in the two unmelted outer layers. A state's shares are as our DFT code divides it among the atoms, and another division would give other shares.\nEnergy to take in a cation from PbO (space group 129, relaxed in r²SCAN in VASP) and V₂O₅ (space group 59, relaxed in r²SCAN in VASP): −0.50 ± 0.03 eV. It includes what the fast quench leaves in the glass.\nr²SCAN's root mean square force on the melted atoms was 0.20 eV/Å before it relaxed them. The largest force left in a cell has a median of 0.10 eV/Å, and is at most 1.89.", "run_times": ["melt and quench of 2 cells with the learned potential PET-MAD, 64 runs (163 atoms): 3,244 to 5,828 s each on 4 vCPUs (AMD EPYC, Intel Xeon).", "r²SCAN relaxation in our DFT code, 127 runs (163 atoms): 108 to 819 s each on 16 vCPUs (AMD EPYC, Intel Xeon).", "HSE06 single point in our DFT code, 4 runs (163 atoms): 756 to 891 s each on 16 vCPUs (AMD EPYC)."]}